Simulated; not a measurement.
{"formula": "Sr2ZnSn2OS6", "space_group": "P-42_1m", "property": "relaxed structure and ground state", "method": {"name": "r²SCAN+D3", "program": "dft", "in_general": "The crystal is relaxed with density functional theory in a plane-wave PAW code, using r²SCAN+D3, with spin. That is r²SCAN, a meta-GGA functional, with the D3(BJ) correction for dispersion forces. DFT starts from a learned potential's guess (PET-MAD or PET-OMat) where that lies near the starting structure, and from the starting structure too where the guess goes far. A few collinear magnetic orders are tried wherever a moment survives, and the relaxation keeps the starting symmetry unless such an order lowers it. All this is at 0 K, for perfectly ordered crystals, without zero-point energy, spin–orbit coupling or a Hubbard U. D3 adds an attraction between pairs of atoms, whose strength goes by their elements and their numbers of neighbours. It is used with Becke–Johnson damping and without its three-body term. D4 has one, but its pair terms differ too, since they depend on charges and have other fitted numbers. In the binding between layers, chains or molecules, that difference outweighed the triples in about half of 38 crystals that we compared. For some elements the pairs' strength can change abruptly with the number of neighbours, which put steps of up to 75 meV per atom in the energies of their measured crystals as we scaled the cells. Such steps turned up with Cr, Mn, Fe, Co, Ni, Ge, Mo, Tc, Ru, Pd, In, Sn, W, Re, Tl and Pb, though seldom with some of them."}, "notes": ["The dispersion term of r²SCAN+D3 can change abruptly with an atom's number of neighbours. As we scaled measured crystals' cells, this put steps of up to 6 meV per atom in the energies of some with Sn. We didn't check this crystal or its elements' references for such a step. One could make its cell and energy wrong."], "structure": {"cell": {"a": 9.644, "c": 6.325}, "sites": [["Sr", "4e", 0.1565, 0.6565, 0.4908], ["Zn", "2a", 0, 0, 0], ["Sn", "4e", 0.3663, 0.8663, 0.9299], ["O", "2c", 0, 0.5, 0.2116], ["S", "4e", 0.3658, 0.8658, 0.2981], ["S", "8f", 0.0632, 0.1624, 0.2514]], "relaxed_in": "r²SCAN+D3", "starting_structure": "a measured one from the Crystallography Open Database", "before_relaxation": {"space_group": "P-42_1m", "cell": {"a": 9.664, "c": 6.33}, "sites": [["Sr", "4e", 0.1571, 0.6571, 0.4916], ["Zn", "2a", 0, 0, 0], ["Sn", "4e", 0.3664, 0.8664, 0.9294], ["O", "2c", 0, 0.5, 0.2106], ["S", "4e", 0.366, 0.866, 0.296], ["S", "8f", 0.0637, 0.1642, 0.2521]]}}, "values": {"volume_Å3_per_atom": 24.51, "density_g_per_cm3": 3.87, "formation_energy_eV_per_atom": -1.432, "band_gap_eV": 2.5, "least_direct_gap_eV": 2.53, "magnetic_order": "none"}, "measured": ["The calculation began from the structure of COD 1566786 (Cheng et al., Chemical Science, 2022, doi:10.1039/D2SC00099G)."], "notes_on_the_results": {"notes": ["Relaxed Sr₂ZnSn₂OS₆: space group P-42_1m, 24 atoms in the primitive cell, 24.51 Å³ per atom, 3.87 g/cm³", "Neighbours: Sr has 1 O at 2.77 Å and 7 S at 3.10 to 3.16 Å. Zn has 4 S at 2.31 Å [ZnS₄ tetrahedron, angles 93 to 118°]. Sn has 1 O at 2.03 Å and 3 S (1 at 2.33 and 2 at 2.38 Å) [SnOS₃ tetrahedron, angles 98 to 119°]. O has 2 Sn at 2.03 Å (128° apart) and 2 Sr at 2.77 Å. S1 has 1 Sn at 2.33 Å and 3 Sr (1 at 3.10 and 2 at 3.11 Å). S2 has 1 Zn at 2.31 Å, 1 Sn at 2.38 Å (Zn–S–Sn 108°) and 2 Sr at 3.14 and 3.16 Å. The shortest Sn–Sn distance is 3.65 Å, Zn–Sn 3.79 Å and Sr–Sn 3.87 Å.", "Formation energy: −1.432 eV per atom, from fcc Sr (space group Fm-3m, ferromagnetic in r²SCAN+D3, unlike the real metal; the moments lower it by about 8 meV per atom), hcp Zn (space group P6_3/mmc), grey Sn (space group Fd-3m), O₂ molecules and orthorhombic S₈ (space group Fddd).", "Magnetism: no moments survive from a start with parallel spins.", "Band gap (r²SCAN+D3): 2.50 eV, indirect, from M to Γ. The least direct gap is 2.53 eV, at Γ."]}, "run_times": {"this_calculation": ["The learned potential PET-MAD, first guess at the structure, which DFT may not use (24 atoms): 14 s on 4 vCPUs (AMD EPYC).", "r²SCAN+D3 single point, 2 runs (24 atoms): 30 s (16 k-points, spin-polarised) and 37 s (72 k-points) on 4 vCPUs (AMD EPYC).", "r²SCAN+D3 relaxation (24 atoms, 16 k-points, 5 steps): 31 s on 4 vCPUs (AMD EPYC).", "r²SCAN+D3 single point with band energies (24 atoms, 16 k-points, bands at 37 k-points): 15 s on 16 vCPUs (AMD EPYC).", "r²SCAN+D3 single point with band energies (24 atoms, 16 k-points, bands at 13 k-points): 28 s on 4 vCPUs (AMD EPYC).", "s-dftd3, D3 dispersion energies at several volumes (24 atoms): 1 s on 4 vCPUs (AMD EPYC).", "Together these used 13 vCPU-minutes."]}}